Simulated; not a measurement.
{"formula": "SrScO(AsO4)", "space_group": "C2/c", "property": "effective masses", "method": {"name": "r²SCAN without spin–orbit coupling or phonons, as the bare bands' conductivity masses, averaged over each edge's carriers at 300 K", "program": "The DFT code and BoltzTraP2 26.3.1", "known_error": "In our tests against HSE06 with spin–orbit coupling, r²SCAN's mean masses were 8% off for the electrons of 12 semiconductors and 13% off for the holes of nine, which were mostly too light."}, "notes": ["A carrier's mass is the harmonic mean over directions.", "The distance to the next band is the least at one k-point, among the states within 0.1 eV of the edge.", "Values are capped at 50 mₑ. A heavier mass is only rough, and the interpolation's noise can make it far too light.", "The remaining notes are on the crystal's structure and ground state.", "The gap in r²SCAN is typically 20 to 30% too narrow, by our tests."], "values": {"electron_mass_mₑ": 0.53, "electron_masses_by_direction_mₑ": {"at 15° from the normal to the bc plane": 0.48, "along b": 0.49, "at 15° from c": 0.64}, "electron_density_of_states_mass_mₑ": 0.52, "effective_density_of_conduction_states_at_300_K_per_cm3": 9.4e+18, "conduction_bottom_at": "Γ", "distance_to_the_next_conduction_band_eV": 1.28, "hole_mass_mₑ": 1.3, "hole_masses_by_direction_mₑ": {"along c": 0.45, "along b": "over 50", "normal to the bc plane": "over 50"}, "hole_density_of_states_mass_mₑ": 6.9, "effective_density_of_valence_states_at_300_K_per_cm3": 4.5e+20, "valence_top_at": "Γ", "distance_to_the_next_valence_band_eV": 0.14}, "structure": {"cell": {"a": 6.966, "b": 9.352, "c": 7.308, "beta": 112.55}, "sites": [["Sr", "4e", 0, 0.3272, 0.25], ["Sc", "4a", 0, 0, 0], ["As", "4e", 0, 0.6804, 0.25], ["O", "4e", 0, 0.0761, 0.25], ["O", "8f", 0.1046, 0.2159, 0.6214], ["O", "8f", 0.1743, 0.4285, 0.9176]], "relaxed_in": "r²SCAN", "starting_structure": "a calculated one from the Alexandria database"}, "ground_state": {"method": "r²SCAN", "program": "dft", "energy_above_hull_meV_per_atom": 30, "magnetic_order": "none"}, "notes_on_the_results": {"notes": ["Holes, whose edge lies at Γ: 0.45 mₑ along c, 72 along b and 280 normal to the bc plane, with a harmonic mean of 1.34. Their density-of-states mass, with all bands and valleys, is 6.85 mₑ. At the edge's own wavevector, the next band lies 0.28 eV lower. Among the states within 0.1 eV of the edge, that vertical distance falls to about 0.14 eV."]}, "run_times": {"this_property": ["r²SCAN single point with band energies, 5 runs (16 atoms, 45 k-points): from 13 s (bands at 88 k-points) to 19 s (bands at 320 k-points) on 16 vCPUs (AMD EPYC), summing to 81 s.", "BoltzTraP2, band interpolation and Boltzmann transport (16 atoms, 4 bands, 609 irreducible k-points): 10 s on 4 vCPUs (AMD EPYC).", "Together these used 22 vCPU-minutes."]}}